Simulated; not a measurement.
{"formula": "Ba5Ag2Ga", "space_group": "I4/mcm", "property": "magnetic ground state among collinear orders", "method": {"name": "r²SCAN", "program": "dft", "known_error": "On metals with no moment on V to Ni or in an f shell in our tests, it told rightly whether a magnet has a net moment or is an antiferromagnet in 4 of 7, gave moments to 7 of 18 that have no magnetic order, and made weak magnets' moments several times too large. Its competing phases and elements may have used any of our builds. Put on one zero, their energies agreed within 0.13 meV per atom in nine of ten, but about one magnetic run in fifty ended in another state."}, "notes": ["The moments are spins alone, and a site's is that within a sphere whose radius is about 0.4 of its atom's shortest bond.", "A label such as Ba2 counts that element's sites, in the structure's order.", "The polarisation is averaged over about 0.1 eV."], "caution": "Some of these results are doubtful; see the notes after them.", "structure": {"cell": {"a": 8.897, "c": 16.371}, "sites": [["Ba", "4c", 0, 0, 0], ["Ba", "16l", 0.1757, 0.6757, 0.1461], ["Ag", "8h", 0.3875, 0.8875, 0], ["Ga", "4a", 0, 0, 0.25]], "relaxed_in": "r²SCAN", "starting_structure": "a calculated one from the Alexandria database"}, "values": {"magnetic_order": "ferromagnetic", "kind_of_order_is_decided_in_this_method": false, "net_moment_μB_per_formula_unit": 0.39, "magnetisation_T": 0.014, "site_moments_μB": {"Ba2": 0.03}, "spin_polarisation_at_fermi_level_percent": 9, "list_of_orders": [{"order": "parallel spins", "energy_meV_per_magnetic_atom": 0}, {"order": "no moments", "energy_meV_per_magnetic_atom": 7.5}]}, "ground_state": {"method": "r²SCAN", "program": "dft", "energy_above_hull_meV_per_atom": 23}, "notes_on_the_results": {"notes": ["By their coarse meshes of k-points, the list's energies can be several meV off.", "The magnetic order is undecided, since no order with opposed spins was tried. The values are for parallel spins. DFT often gives a metal weak moments that the real one lacks, so this one's may not be real.", "This is the lowest state found from two collinear starts. The list's distances and energies, per magnetic atom, are from rougher runs with fewer k-points, on the structure relaxed from parallel spins. With the two compared states relaxed and with the full k-points, the best other state lies 6.6 meV per magnetic atom higher. The atoms that count as magnetic here are 4/5 of the Ba and all of the Ga."]}}